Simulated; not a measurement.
{"step": "SiHCl2* → SiCl2* + H*", "face": "NiSi(111)", "about": "Part of a network of reactions for the thermal atomic layer deposition of NiSi on itself. The slab was cut from the crystal at rev-vdW-DF2's lattice (a = 5.156, b = 3.364, c = 5.600 Å), and is 8.2 Å thick, with its lowest 57% of atoms held and Ni and Si outermost. In rev-vdW-DF2 it had the lowest surface energy, by only 1 to 3%, of 39 endings of 9 low-index faces that aren't polar, each in its smallest cell, at chemical potentials midway between those of the film's equilibria with its two neighbouring solids. In rev-vdW-DF2's tests of this slab with Cl, CO and an adatom, a finer k-mesh than the energies' moved an energy of adsorption by up to 0.01 eV (0.8%), a wider cell (where the site was the same) by 0.009 eV (0.7%), and more held layers by 0.03 eV (2.3%), where the percentages are of those energies' mean size.", "method": "Plane-wave PAW DFT in our DFT code. rev-vdW-DF2 made the structures and vibrations, from starts that learned potentials proposed, and r²SCAN+rVV10, optB88-vdW and RPBE are single points on those structures. optB88-vdW is close kin to rev-vdW-DF2, so their agreement shows little, and RPBE has no dispersion, so it binds large fragments too weakly. A star marks what is adsorbed. Each fragment is alone in its cell on a clean face, where a film that grows is crowded and rough. Energies are electronic, with no zero-point energy unless they say so. The slab is Ni42Si48, with its lowest 51 atoms held, in a cell of 1.16 nm² by 25 Å, with a dipole correction. Its k-mesh is 2×2 shifted for structures and 3×3 shifted for energies, which are extrapolated from a Gaussian smearing of 0.2 eV. Each energy had a search for lower electronic states. rev-vdW-DF2's also tested for a magnet, and the other methods have spin only where it found one. Wavenumbers are with the slab held still, so by the reduced mass the stretch of a bond to one of its atoms is too low, by up to about half where that atom is much the lighter. Reactants and products are each at their lowest found, and apart, from runs that aren't among those timed here. Atoms count as bonded within 1.22 times the sum of their covalent radii plus 0.1 Å, and hollows of different stacking aren't told apart.", "search": "The learned potential PET-MAD began 18 scans and 40 guesses with the bonds half made, and refined the lowest, which it also tried at 24 other places. Another learned potential climbed from 32 copies of the lowest tops. DFT tried 3 of the lowest paths, and a lower one may exist. Moves between sites and conformers are taken to be faster than the step. One calculator jumped between all these structures, which is the likely cause of any warning on its trajectory's energy.", "known_errors": ["Against 15 barriers of small molecules on Ru, Rh, Ir and NiAl, derived from measurements (three are those of functionals that match molecular beams, one of them RPBE), the mean absolute error was 0.41 eV (46% of the mean size) in rev-vdW-DF2, 0.50 (55%) in r²SCAN+rVV10, 0.35 (39%) in optB88-vdW and 0.16 (18%) in RPBE. On average rev-vdW-DF2 put the 7 from the gas 0.56 eV (77%) too low, the 5 splittings on the surface 0.29 eV (31%) too low and the 3 recombinations 0.28 eV (22%) too high. In rev-vdW-DF2, 29 differences between them of over 0.2 eV (0.87 on average) were 58% off, and 86% had the right sign. So rev-vdW-DF2 missed our pass mark (0.2 eV and 25%, with differences under 50% off and 85% right in sign). RPBE met it. Trends between faces are barely tested. No measured case had a halogen, a precursor or a large ligand, or was on Mo or a silicide.", "A random 162 steps were searched again on PET-MAD alone, about three times as hard and from another seed. In rev-vdW-DF2 its top was over 0.1 eV lower (about 14% of a typical barrier) in 24, and that much higher in 11. Only 10 of the lower ones were converged saddles that lead to the products, and those were at most 0.5 eV lower.", "As a test of the program alone, VASP made r²SCAN+rVV10 single points on the same structures for 1099 steps of smaller fragments without spin. Its barriers differed from our DFT code's by a mean 0.004 eV (0.6% of their mean size), and by at most 0.03."], "outcome": "The top is a saddle that was converged on DFT's forces, with a negative curvature along its mode. DFT relaxations from its two sides gave the structures before and after it. Those could stop at 0.05 eV/Å, so either may be a shelf and no true minimum.", "top_above_the_reactants_eV": {"rev-vdW-DF2": 0.32, "r²SCAN+rVV10": 0.34, "optB88-vdW": 0.44, "RPBE": 0.48, "range": "0.16 eV, 41% of their mean size (0.12 eV without RPBE)"}, "reaction_energy_eV": {"rev-vdW-DF2": -0.55, "r²SCAN+rVV10": -0.65, "optB88-vdW": -0.5, "RPBE": -0.51, "range": "0.15 eV, 27% of their mean size (0.15 eV without RPBE)", "signs": "agree"}, "rates": {"about": "By transition-state theory, at kT/h over the highest in free energy of the top and the two sides, with no tunnelling, diffusion or count of equivalent paths. Where two fragments meet, a constant is per site, and is to be multiplied by both coverages. The adsorbate's atoms vibrate harmonically on a rigid slab, with imaginary modes and those under 50 cm⁻¹ raised to that, which understates the entropy of what is loosely bound.", "°C": [200, 300, 400], "forward": {"rev-vdW-DF2_zero_point_change_to_the_top_eV": -0.09, "rev-vdW-DF2_prefactor_over_the_top_at_300_°C_per_s": "2.8e+12", "log10_rate_constant_per_s": {"rev-vdW-DF2": [9.9, 10.4, 10.7], "r²SCAN+rVV10": [9.8, 10.3, 10.6], "optB88-vdW": [8.7, 9.4, 9.9], "RPBE": [8.3, 9.0, 9.6], "range": [1.6, 1.4, 1.1], "range_without_RPBE": [1.2, 1.0, 0.8]}}, "backward": {"rev-vdW-DF2_zero_point_change_to_the_top_eV": -0.07, "rev-vdW-DF2_prefactor_over_the_top_at_300_°C_per_s": "5.3e+12", "log10_rate_constant_per_s": {"rev-vdW-DF2": [4.1, 5.6, 6.7], "r²SCAN+rVV10": [2.9, 4.7, 5.9], "optB88-vdW": [3.4, 5.1, 6.2], "RPBE": [2.9, 4.6, 5.9], "range": [1.2, 1.0, 0.8], "range_without_RPBE": [1.2, 0.9, 0.8]}}}, "in_rev-vdW-DF2": {"apart": {"SiHCl2*": "Si to 1 Si", "SiCl2*": "Si to 2 Si", "H*": "H to 1 Si"}, "along_the_path": {"before": {"eV_against_the_top_on_the_structures_mesh": -0.01, "parting_Si2–H3_Å": 1.68, "bonded": "Si to 1 Ni and 1 Si; H to 1 Si"}, "top": {"eV_against_the_top_on_the_structures_mesh": 0.0, "parting_Si2–H3_Å": 1.9, "bonded": "Si to 1 Ni and 1 Si; H to 1 Si"}, "after": {"eV_against_the_top_on_the_structures_mesh": -0.39, "parting_Si2–H3_Å": 3.36, "bonded": "Si to 1 Ni and 1 Si; H to 1 Si"}}, "at_the_top": {"bonds_to_the_slab_Å": {"Si2–Ni(s)": [2.3], "Si2–Si(s)": [2.5], "H3–Si(s)": [1.65]}, "own_bonds_Å": {"Cl1–Si2": 2.11, "Si2–H3": 1.9, "Si2–Cl4": 2.08}, "bader_charge_e": -0.45, "bader_charges_e": {"Cl1": -0.71, "Si2": 1.52, "H3": -0.54, "Cl4": -0.72}, "work_function_eV": {"clean": 4.92, "with_it": 5.2}, "d_band_centre_of_the_bonded_atoms_when_clean_eV": -2.02, "largest_move_of_a_slab_atom_Å": 0.22, "wavenumbers_cm-1": "112i 51 61 88 121 153 198 338 472 492 739 1300", "structure_Å": "Cl1 0.00 0.00 2.52; Si2 -0.74 -1.71 1.54; H3 1.08 -2.20 1.26; Cl4 -1.29 -2.93 3.14; Si(s) -0.95 -3.37 -0.33; Ni(s) -2.31 -1.36 -0.10; Si(s) 2.14 -2.28 0.01"}}, "run_times": ["a search for a fragment's poses with the learned potential PET-MAD (94 atoms): 469 s on 16 vCPUs (AMD EPYC).", "a search for a step's saddles with the learned potential PET-MAD (94 atoms): 1,260 s on 16 vCPUs (AMD EPYC).", "rev-vdW-DF2 search for a saddle and its ends in our DFT code, with the learned potential PET-MAD choosing the steps, 2 runs (94 atoms): 125 to 752 s each on 16 vCPUs (AMD EPYC).", "rev-vdW-DF2 relaxation of a slab in our DFT code (90 atoms): 40 s on 16 vCPUs (AMD EPYC).", "rev-vdW-DF2 single point on a slab in our DFT code, with a search for lower electronic states, 3 runs (90 to 94 atoms): 27 to 380 s each on 16 vCPUs (AMD EPYC).", "r²SCAN+rVV10 single point on a slab in our DFT code, with a search for lower electronic states, 2 runs (90 to 94 atoms): 126 to 190 s each on 16 vCPUs (AMD EPYC).", "optB88-vdW single point on a slab in our DFT code, with a search for lower electronic states, 2 runs (90 to 94 atoms): 44 to 60 s each on 16 vCPUs (AMD EPYC).", "RPBE single point on a slab in our DFT code, with a search for lower electronic states, 2 runs (90 to 94 atoms): 29 to 44 s each on 16 vCPUs (AMD EPYC).", "searches for saddles and their ends with a learned potential, and not DFT (94 atoms): 10 s on one shared H100.", "rev-vdW-DF2 force constants of an adsorbate by finite differences in our DFT code (94 atoms): 477 s on 16 vCPUs (AMD EPYC)."]}